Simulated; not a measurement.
{"formula": "ZrCoH3", "space_group": "Cmcm", "property": "Bader charges", "method": {"name": "r²SCAN, with Bader's analysis of the density", "program": "our DFT code", "known_error": "In our tests on over 100 crystals, our DFT code's and VASP's mean charges of an element differed by 0.01 e in the median, and by about 0.3 e at most, in perchlorates, where our DFT code's match a calculation with all the electrons."}, "notes": ["Sites are numbered by element in the order of the structure's list, and are given only where an element's atoms differ by 0.05 e or more.", "A Bader charge is not an oxidation state: in a salt it's usually smaller, and in an alloy it also counts how the atoms share the space.", "Our own script averages the atoms' charges, and gives any maximum of the density on a bond between two like atoms of a non-metal or metalloid to those atoms.", "Electrons between the atoms, as in an electride, count as an atom's unless the density has a maximum there.", "The remaining notes are on the crystal's structure and ground state.", "r²SCAN can give a metal moments that are too large, or that the real one lacks, and can choose the wrong order."], "caution": "The crystal's structure or ground state is in some doubt; see the notes after the results.", "values": {"mean_charges_e": {"Zr": 1.83, "Co": -0.21, "H": -0.54}, "charges_of_unlike_sites_e": {"H1": -0.51, "H2": -0.56}, "mean_basin_volumes_Å3": {"Zr": 12.4, "Co": 12.4, "H": 5.0}}, "structure": {"cell": {"a": 3.496, "b": 10.507, "c": 4.348}, "sites": [["Zr", "4c", 0, 0.1319, 0.25], ["Co", "4c", 0, 0.4252, 0.25], ["H", "4c", 0, 0.9249, 0.25], ["H", "8f", 0, 0.3113, 0.5019]], "relaxed_in": "r²SCAN", "starting_structure": "a calculated one from the Materials Project"}, "ground_state": {"method": "r²SCAN", "program": "our DFT code", "energy_above_hull_meV_per_atom": 0, "magnetic_order": "antiferromagnetic"}, "notes_on_the_results": {"notes": ["The remaining notes are on the crystal's structure and ground state.", "In its magnetic order, a distortion strains the crystal by up to 0.4% and shifts atoms by up to 0.01 Å, which is averaged out in the structure that is given."]}, "run_times": {"this_property": ["Our DFT code, r²SCAN single point with Bader charges (20 atoms, 630 k-points, spin-polarised): 90 s on 16 vCPUs (AMD EPYC)."]}}